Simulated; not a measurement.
{"formula": "CaMoO4", "space_group": "I4_1/a", "property": "point defect", "of": {"defect": "interstitial Ca"}, "method": {"name": "DD-RSH-CAM supercell at one k-point, with the atoms relaxed from where r²SCAN left them after a search in PBEsol, and corrected for its size, with r²SCAN's changes of energy in a larger supercell of 144 atoms", "program": "VASP 6.6.1, with our DFT code for the band gap and the permittivities, and pydefect 0.10.1 for the correction", "known_error": "This sort of defect wasn't checked systematically, but donors' levels deeper than 0.1 eV were 0.4 eV from measured ones on average, and anion vacancies' 0.2 eV; those tests had no larger supercell and no relaxation in the hybrid."}, "notes": ["Charges from +2 to −2 were calculated, in a supercell of 60 atoms whose images lie 10.0 Å apart. There, at one mean-value k-point, away from Γ, VASP relaxed 22 defect structures with PBEsol, and then, with r²SCAN, the best at each charge that the defect held. A relaxation stops, often at its first step in the second functional, once it is predicted to gain under 4 meV more in the first or 8 meV in the second, and that gain is counted. One that runs out of steps may have up to 50 meV left. The size correction (after Kumagai and Oba) uses a static permittivity of 9.5 to 11.6 by axis.", "Only its likeliest places were calculated, so a lower one may have been missed.", "The remaining notes are on the crystal's structure and ground state.", "In a wide-gap oxide of Ti, V, Nb, Ta, Mo or W, the gap in r²SCAN is typically 0 to 15% below the measured edge of absorption, by our tests."], "caution": "Some of these results are doubtful; see the notes after them.", "values": {"stable_charges": null, "transition_levels": null}, "structure": {"origin_choice": 2, "cell": {"a": 5.226, "c": 11.382}, "sites": [["Ca", "4a", 0, 0.25, 0.125], ["Mo", "4b", 0, 0.25, 0.625], ["O", "16f", 0.1505, 0.0075, 0.7098]], "relaxed_in": "r²SCAN", "starting_structure": "a measured one from the Crystallography Open Database"}, "ground_state": {"method": "r²SCAN", "program": "our DFT code", "energy_above_hull_meV_per_atom": 0, "magnetic_order": "none"}, "notes_on_the_results": {"notes": ["VASP then relaxed the perfect cell and five of the defect's structures in DD-RSH-CAM, on the same lattice. The perfect cell's atoms moved by up to 0.03 Å, which gained 0.96 eV, and the defect's structures were given the same moves beforehand. The valence-band top is the perfect cell's highest level, moved by r²SCAN's step from its k-point to the true top. The gap of 6.81 eV is DD-RSH-CAM's by our DFT code on r²SCAN's structure, plus the 0.38 eV by which relaxing widened it at the cell's k-point. DD-RSH-CAM's share of exact exchange falls from 100% at short range to 27% at long range, which is the inverse of the crystal's electronic permittivity, and is half way between at 0.3 Å. Where a band edge is made of d levels whose shell isn't full, DD-RSH-CAM's gap can be far too wide: by 1 to 3 eV in the monoxides from MnO to NiO (Liu et al., 2020, J. Phys.: Condens. Matter 32, 015502). In our tests it is 0.7 eV too wide in TiO₂, whose shell is empty, and in LiCoO₂, whose cobalt has no moment, it is 6.5 eV where HSE06 gives 4.2.", "With r²SCAN, VASP also relaxed the states that are stable or nearly so in a larger supercell, of 144 atoms whose images lie 12.5 Å apart, and corrected them likewise. That changed their energies by −0.30 eV at +2, −0.19 eV at +1, −0.10 eV at 0 and −0.07 eV at −1. DD-RSH-CAM wasn't run in that cell, and its energies at those charges are given the same changes. A still larger cell might move a level by up to as much again, either way.", "Its levels in DD-RSH-CAM aren't settled, since not every run finished soundly.", "Counting from the valence-band top, the study from r²SCAN's energies, in HSE06's gap of 4.9 eV, has (+2/+1) at 3.45 eV; (+1/0) at 4.12 eV; (0/−1) at 4.38 eV. That puts (+2/+1) 1.43 eV, (+1/0) 0.76 eV and (0/−1) 0.50 eV below HSE06's conduction-band bottom. Not all of that study's levels are settled.", "These further numbers aren't settled. By DD-RSH-CAM's own states, at +2, +1, 0 and −1, (+2/+1) lies 2.52 eV below the conduction-band bottom, (+1/0) lies 1.93 eV below the conduction-band bottom and (0/−1) lies 1.54 eV below the conduction-band bottom.", "The remaining notes are on the crystal's structure and ground state.", "Learned potentials relaxed some other structures of this formula and put them higher, and DFT didn't calculate them, so one may still be lower."]}, "run_times": {"this_property": ["Our DFT code, r²SCAN DFPT permittivity and Born charges with their ground state (12 atoms, 75 k-points, further k-points of its own for the field's response): 8 s on 16 vCPUs (AMD EPYC).", "Our DFT code, RPA@r²SCAN dielectric matrix at one q-point with its ground state (12 atoms, 9 k-points, 648 empty bands, 150 eV screening cutoff): 10 s on 16 vCPUs (AMD EPYC).", "Our DFT code, DD-RSH-CAM single point (12 atoms, 32 k-points): 19 s on 16 vCPUs (AMD EPYC).", "Our DFT code, DD-RSH-CAM's screened stand-in single point with band energies (12 atoms, 32 k-points, bands at 2 k-points): 29 s on 16 vCPUs (AMD EPYC).", "Our DFT code, r²SCAN single point (12 atoms, 75 k-points): 8 s on 4 vCPUs (AMD EPYC).", "Our DFT code, HSE06 single point with band energies (12 atoms, 32 k-points, bands at 2 k-points): 21 s on 16 vCPUs (AMD EPYC).", "Our DFT code, r²SCAN single point with band energies (12 atoms, 128 k-points, bands at 4 k-points): 6 s on 4 vCPUs (AMD EPYC).", "Our DFT code, r²SCAN DFPT Γ-point phonons, permittivity and Born charges with their ground state (12 atoms, 75 k-points, further k-points of its own for the field's response): 16 s on 16 vCPUs (AMD EPYC).", "pydefect, finite-size charge corrections, 27 runs: 2 to 3 s each on 4 vCPUs, summing to 64 s.", "Its runs, timed or not, include those on the perfect crystal, and the semilocal search for the defect's structures."]}}